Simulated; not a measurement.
{"formula": "Pd2Pt4Cu", "space_group": "C2/m", "property": "orbital make-up of the electronic states", "method": {"name": "r²SCAN, with Löwdin's projections of the states", "program": "our DFT code", "known_error": "In our tests on 61 crystals, our DFT code and VASP agreed within 0.05 eV on a centre and 1 point on a share nine times in ten, but another choice of orbitals often changes a share by 10 to 60% of itself, and typically moves a centre by 0.1 eV, or by 0.3 for an early metal's d and 0.7 for a metal's p."}, "notes": ["Our DFT code projects the states on free atoms' orbitals, made orthogonal by Löwdin's method, and our own script averages over energy, so counts and shares are approximate.", "A shell's centre is the mean energy of the middle 80% of its filled states, over all its element's atoms, and its marks are the means around their 10% and 90% points. Its count includes its share of the bonds, so a formally empty shell has one too.", "Energies are from the Fermi level, and states are counted down to −12 eV. A shell may have gaps between its marks, so its centre is a mean and needn't be a level. Weight in a distant band can pull a mark far out, and the centre too.", "Densities of states are of both spins, and are converged to about 5%, except beside narrow peaks and in dips. Those at the Fermi level are averaged over about 0.1 eV, so beside a steep edge they take in its tail.", "The rest of the states lies in shells that aren't named, such as most elements' outer s, or in no orbital, as between the atoms. Most metals' empty p shells aren't projected on, so their neighbours' counts and shares take in part of that weight.", "These states are calculated without spin–orbit coupling, which would split Pt 5d."], "values": {"filled_shells": {"Pd 4d": {"electrons_per_atom": 9.3, "centre_eV": -2.86, "lower_mark_eV": -5.2, "upper_mark_eV": -0.6}, "Pt 5d": {"electrons_per_atom": 9.0, "centre_eV": -3.24, "lower_mark_eV": -5.8, "upper_mark_eV": -0.6}, "Cu 3d": {"electrons_per_atom": 9.7, "centre_eV": -2.13, "lower_mark_eV": -3.8, "upper_mark_eV": -0.8}}, "states_at_the_fermi_level_per_eV_per_atom": 1.26, "mean_states_per_eV_per_atom_in_ranges_from_the_fermi_level": {"−1.5 to 0 eV": 1.52, "−0.3 to 0 eV": 1.56, "0 to 0.3 eV": 1.05, "0 to 1.5 eV": 0.47}, "shares_at_the_fermi_level_percent": {"Pt 5d": 61, "Pd 4d": 29, "Cu 3d": 4, "the rest": 6}, "states_at_the_fermi_level_per_eV_per_atom_of_its_element": {"Pd 4d": 1.28, "Pt 5d": 1.34, "Cu 3d": 0.37}}, "structure": {"cell": {"a": 8.693, "b": 3.897, "c": 6.137, "beta": 98.56}, "sites": [["Pd", "4i", 0.2864, 0, 0.864], ["Pt", "4i", 0.1439, 0, 0.4229], ["Pt", "4i", 0.4323, 0, 0.283], ["Cu", "2a", 0, 0, 0]], "relaxed_in": "r²SCAN", "starting_structure": "a calculated one from the Alexandria database"}, "ground_state": {"method": "r²SCAN", "program": "our DFT code", "energy_above_hull_meV_per_atom": 37, "magnetic_order": "none"}, "notes_on_the_results": {"notes": ["Within 1.5 eV of the Fermi level the density of states, per eV and atom and averaged over about 0.1 eV, is highest (1.75) at −0.25 eV. Within 1.5 eV of the Fermi level it is lowest (0.24) at +0.80 eV."]}, "run_times": {"this_property": ["Our DFT code, r²SCAN single point with density of states (7 atoms, 600 k-points, 3,971-point k-mesh for the density of states): 40 s on 16 vCPUs (AMD EPYC)."]}}